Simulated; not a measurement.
{"step": "SiH3N(CH3)2* → N(CH3)2* + SiH3*", "covered_by": "Ni*, 24 in the cell, or 22.9 a nm²", "face": "δ-Ni₂Si(100)", "about": "Part of a network of reactions for the thermal atomic layer deposition of Ni2Si on itself. The slab was cut from the crystal at rev-vdW-DF2's lattice (a = 5.016, b = 3.715, c = 7.040 Å), and is 6.9 Å thick, with its lowest 44% of atoms held and Ni outermost. In rev-vdW-DF2 it had the lowest surface energy, by only 1 to 3%, of 57 endings of 9 low-index faces that aren't polar, each in its smallest cell, at chemical potentials midway between those of the film's equilibria with its two neighbouring solids. In rev-vdW-DF2's tests of this slab with Cl, CO and an adatom, a finer k-mesh than the energies' moved an energy of adsorption by up to 0.007 eV (0.5%), a wider cell (where the site was the same) by 0.009 eV (0.7%), and more held layers by 0.07 eV (5.0%), where the percentages are of those energies' mean size. The film is taken to be this form of the crystal, though it may grow in another, or be amorphous.", "method": "Plane-wave PAW DFT in our DFT code. rev-vdW-DF2 made the structures and vibrations, from starts that learned potentials proposed, and r²SCAN+rVV10, optB88-vdW and RPBE are single points on those structures. optB88-vdW is close kin to rev-vdW-DF2, so their agreement shows little. RPBE has no dispersion, so it binds large fragments too weakly, to the slab and to each other. A star marks what is adsorbed. Energies are electronic, with no zero-point energy unless they say so. PET-MAD ran with D3 dispersion. The slab is Ni48Si24, with its lowest 32 atoms held, in a cell of 1.05 nm² by 27.5 Å, with a dipole correction. Its k-mesh is 2×2 shifted for structures and 3×3 for energies, which are extrapolated from a Gaussian smearing of 0.2 eV. Each energy had a search for lower electronic states. rev-vdW-DF2's also tested for a magnet, and the other methods have spin only where it found one. In a bond or a structure the slab's atoms are marked (s) and the layer's (l), and z is from the slab's highest atom under the layer alone. Atoms count as bonded within 1.22 times the sum of their covalent radii plus 0.1 Å, and hollows of different stacking aren't told apart. Wavenumbers are with the slab held still, so by the reduced mass the stretch of a bond to one of its atoms is too low, by up to about half where that atom is much the lighter. The layer is held still too, so the stretch of a heavy atom's bond to one of its light atoms can be several times too low. The layer serves as the surface. Its atoms stay near their places in the lowest arrangement found in which all touch the slab, and none of the slab's moves by over about 1.8 Å. Each energy is taken against that layer alone. Whatever the equation names is added to the whole layer. Whether such a layer would form, or last at a process's temperature, isn't tested here. Each reactant and product is at its lowest found, in a cell of its own with the whole layer. But SiH3N(CH3)2* was sought by landing the free molecule, so a lower form may lie behind a barrier. A path may pass through such a form, and the values still count from the given one.", "the_layer_alone_in_rev-vdW-DF2": {"copies_by_their_bonds": {"Ni to 1 Ni": 8, "Ni to 3 Ni and 2 Si": 4, "Ni to 3 Ni": 4, "Ni to 1 Ni and 1 Si": 4, "Ni to 4 Ni and 1 Si": 4}, "contacts_of_bonding_length_between_copies": {"Ni–Ni": 72}}, "search": "The learned potential PET-MAD began 36 scans and 80 guesses with the bonds half made, and refined the lowest. Another search began from a low pose of SiH3N(CH3)2* that DFT had relaxed. DFT tried only the lowest few paths, and a lower one may exist. Moves between sites are taken to be faster than the step.", "known_errors": ["Against 15 barriers of small molecules on Ru, Rh, Ir and NiAl, derived from measurements (three are those of functionals that match molecular beams, one of them RPBE), the mean absolute error was 0.41 eV (46% of the mean size) in rev-vdW-DF2, 0.50 (55%) in r²SCAN+rVV10, 0.35 (39%) in optB88-vdW and 0.16 (18%) in RPBE. On average rev-vdW-DF2 put the 7 from the gas 0.56 eV (77%) too low, the 5 splittings on the surface 0.29 eV (31%) too low and the 3 recombinations 0.28 eV (22%) too high. In rev-vdW-DF2, 29 differences between them of over 0.2 eV (0.87 on average) were 58% off, and 86% had the right sign. So rev-vdW-DF2 missed our pass mark (0.2 eV and 25%, with differences under 50% off and 85% right in sign). RPBE met it. Trends between faces are barely tested. No measured case had a halogen, a precursor or a large ligand, or was on Mo or a silicide.", "That check is of clean faces. Among spectators only two values were checked, water's binding among O on Ru and CO's barrier to burning among O on Rh (with 0.44 of a layer, against the measured 0.5), and the mean absolute error was 0.18 eV (20% of the mean size) in rev-vdW-DF2, 0.33 (37%) in r²SCAN+rVV10, 0.18 (21%) in optB88-vdW and 0.27 (30%) in RPBE. These are too few for a pass.", "A lower arrangement may exist. A fragment that is no step's reactant has seldom had such a start.", "Of 161 random states and tops on covered faces, a search twice as long from another seed found one lower by over 0.1 eV for 29 (18%), by 1.12 eV at most, and only a higher one for 25. It found one for 1 of the 2 that had none.", "In 14 random cases with no spin in the narrower cells, VASP's r²SCAN+rVV10 gave the saddles' heights over their two ends within 0.008 eV of this program's on average (1.0% of their mean size), and 0.04 eV at worst."], "outcome": "The top is a saddle that was converged on DFT's forces, with a negative curvature along its mode. DFT relaxations from its two sides gave the structures before and after it. Those could stop at 0.05 eV/Å, so either may be a shelf and no true minimum.", "top_above_the_reactants_eV": {"covered": {"rev-vdW-DF2": 1.18, "r²SCAN+rVV10": 1.36, "optB88-vdW": 1.24, "RPBE": 1.25, "range": "0.18 eV, 14% of their mean size (0.18 eV without RPBE)"}, "clean": {"rev-vdW-DF2": 0.89, "r²SCAN+rVV10": 0.93, "optB88-vdW": 0.89, "RPBE": 1.05}}, "top_above_the_free_molecule_eV": {"covered": {"rev-vdW-DF2": -0.87, "r²SCAN+rVV10": -0.82, "optB88-vdW": -0.73, "RPBE": 0.39, "range": "1.26 eV, 179% of their mean size (0.14 eV without RPBE)", "signs": "differ, but only by RPBE's"}, "clean": {"rev-vdW-DF2": -1.37, "r²SCAN+rVV10": -1.62, "optB88-vdW": -1.27, "RPBE": -0.09}}, "rise_of_the_top_from_the_clean_face_eV": {"rev-vdW-DF2": 0.5, "r²SCAN+rVV10": 0.81, "optB88-vdW": 0.54, "RPBE": 0.48, "range": "0.33 eV, 57% of their mean size (0.31 eV without RPBE)", "signs": "agree"}, "rates": {"about": "By transition-state theory, at kT/h over the highest in free energy of the top and the two sides, with no tunnelling, diffusion or count of equivalent paths. Where two fragments meet, a constant is per site, and is to be multiplied by both coverages. The adsorbate's atoms vibrate harmonically on a rigid slab, with imaginary modes and those under 50 cm⁻¹ raised to that, which understates the entropy of what is loosely bound. They leave out the layer's own vibrations and the entropy of its arrangements. The products apart have no energy here, so no rise to them is counted.", "°C": [200, 300, 400], "forward": {"rev-vdW-DF2_zero_point_change_to_the_top_eV": -0.2, "rev-vdW-DF2_prefactor_over_the_top_at_300_°C_per_s": "2.0e+12", "log10_rate_constant_per_s": {"rev-vdW-DF2": [1.7, 3.6, 5.0], "r²SCAN+rVV10": [-0.2, 2.0, 3.6], "optB88-vdW": [1.1, 3.1, 4.5], "RPBE": [1.0, 3.1, 4.5], "range": [1.9, 1.6, 1.4], "range_without_RPBE": [1.9, 1.6, 1.4]}}, "from_the_gas": {"about": "Of an ideal gas that is trapped at every collision, and then either leaves or takes this step, on 15 sites a nm².", "collisions_per_site_and_s_at_10_Pa": [9300.0, 8500.0, 7800.0], "log10_chance_per_collision": {"rev-vdW-DF2": [0.0, 0.0, 0.0], "r²SCAN+rVV10": [0.0, 0.0, 0.0], "optB88-vdW": [0.0, 0.0, 0.0], "RPBE": [-7.3, -6.9, -6.6], "range": [7.3, 6.9, 6.6], "range_without_RPBE": [0.0, 0.0, 0.0]}}}, "in_rev-vdW-DF2": {"apart": {"SiH3N(CH3)2*": "Si to 2 Ni; H to 1 Ni (×2)", "SiH3*": "Si to 5 Ni; H to 1 Ni (×2)"}, "along_the_path": {"before": {"eV_against_the_top_on_the_structures_mesh": -1.23, "parting_N5–Si10_Å": 1.79, "bonded": "Si to 2 Ni; H to 1 Ni (×2)"}, "top": {"eV_against_the_top_on_the_structures_mesh": 0.0, "parting_N5–Si10_Å": 2.9, "bonded": "H to 1 Ni (×4); Si to 3 Ni"}, "after": {"eV_against_the_top_on_the_structures_mesh": -0.11, "parting_N5–Si10_Å": 3.83, "bonded": "H to 1 Ni (×4); Si to 5 Ni"}}, "at_the_top": {"bonds_to_the_slab_Å": {"H4–Ni(l)": [1.73], "H7–Ni(l)": [1.73], "Si10–Ni(l)": [2.25, 2.25, 2.31], "H11–Ni(l)": [1.55], "H12–Ni(l)": [1.55]}, "own_bonds_Å": {"C1–H4": 1.23, "C1–N5": 1.38, "N5–C6": 1.38, "C6–H7": 1.23, "Si10–H11": 1.7, "Si10–H12": 1.7, "Si10–H13": 1.49}, "bader_charge_e": 0.19, "bader_charges_e": {"C1": 0.41, "N5": -0.98, "C6": 0.41, "Si10": 1.79}, "work_function_eV": {"the_layer_alone": 4.95, "with_it": 4.75}, "moment_of_the_cell_μB": {"the_layer_alone": 10.81, "with_it": 7.93}, "wavenumbers_cm-1": "158i 77 79 137 149 187 251 289 312 338 361 406 428 462 535 715 754 857 908 1024 1044 1062 1083 1132 1172 1215 1260 1295 1422 1446 1660 1664 1745 1852 2128 2884 2886 3015 3016", "structure_Å": "C1 0.00 0.00 4.73; H2 -1.01 0.24 5.07; H3 0.74 0.77 5.02; H4 -0.08 0.22 3.52; N5 0.36 -1.32 4.92; C6 1.69 -1.60 4.73; H7 1.91 -1.67 3.52; H8 2.41 -0.82 5.02; H9 1.99 -2.60 5.07; Si10 -1.38 -3.15 3.48; H11 -1.94 -1.59 3.87; H12 0.20 -3.62 3.87; H13 -2.02 -3.83 4.64; Ni(l) -0.66 0.28 1.89; Ni(l) 2.01 -2.24 1.89; Ni(l) -1.82 -3.61 1.26; Ni(l) -2.33 -1.43 2.37; Ni(l) 0.38 -4.00 2.38"}}, "doubts": ["Some of these results are doubtful; see the notes after them."], "notes_on_the_results": {"doubts": ["SiH3N(CH3)2* has a moment in r²SCAN+rVV10 that differs from rev-vdW-DF2's by over 2 μB, so that energy may include the slab's own magnetism.", "SiH3N(CH3)2* has a pose 0.68 eV lower in rev-vdW-DF2 that counts as broken, though its Si–H distance is only 2.02 Å, so its energy depends on where a bond is taken to end.", "In rev-vdW-DF2 5 of 6 starts of SiH3N(CH3)2* didn't stay as they were. The lowest of those became SiHN(CH3)2* + 2 H*, 1.32 eV below the given state, which may be short-lived.", "On PET-MAD 102 of 112 starts of SiH3N(CH3)2* broke up, so it may split as it lands. Its state is only the lowest that stayed whole.", "In rev-vdW-DF2 1 of 5 starts of SiH3N(CH3)2* on the clean face didn't stay as they were. The lowest of those became SiH2N(CH3)2* + H*, 0.04 eV below the given state, which may be short-lived.", "On PET-MAD 17 of 112 starts of SiH3N(CH3)2* on the clean face broke up, so it may split as it lands. Its state is only the lowest that stayed whole.", "SiH3* has a moment in r²SCAN+rVV10 that differs from rev-vdW-DF2's by over 2 μB, so that energy may include the slab's own magnetism.", "The top has a moment in r²SCAN+rVV10 that differs from rev-vdW-DF2's by over 2 μB, so that energy may include the slab's own magnetism.", "The layer alone has a moment in r²SCAN+rVV10 that differs from rev-vdW-DF2's by over 2 μB, so that energy may include the slab's own magnetism."]}, "run_times": ["a search for a fragment's layers with the learned potential PET-MAD (97 atoms): 2,556 s on 16 vCPUs (AMD EPYC).", "anneals by molecular dynamics, and relaxations with a learned potential, and not DFT (96 atoms): 114 s on one shared H100.", "relaxations with a learned potential, and not DFT (96 atoms): 1 s on one shared H100.", "rev-vdW-DF2 relaxation of a slab in our DFT code, 4 runs (96 atoms): 242 to 462 s each on 16 vCPUs (AMD EPYC).", "rev-vdW-DF2 single point on a slab in our DFT code, with a search for lower electronic states, 3 runs (96 atoms): 281 to 377 s each on 16 vCPUs (AMD EPYC, Intel Xeon).", "a search for a fragment's poses with the learned potential PET-MAD (109 atoms): 1,598 s on 16 vCPUs (AMD EPYC).", "a search for a step's saddles with the learned potential PET-MAD, 2 runs (109 atoms): 4,297 to 4,650 s each on 16 vCPUs (Intel Xeon).", "rev-vdW-DF2 search for a saddle and its ends in our DFT code, with the learned potential PET-MAD choosing the steps, 2 runs (109 atoms): 4,713 to 4,837 s each on 16 vCPUs (Intel Xeon).", "r²SCAN+rVV10 single point on a slab in our DFT code, with a search for lower electronic states (96 atoms): 3,176 s on 16 vCPUs (Intel Xeon).", "optB88-vdW single point on a slab in our DFT code, with a search for lower electronic states (96 atoms): 814 s on 16 vCPUs (Intel Xeon).", "RPBE single point on a slab in our DFT code, with a search for lower electronic states (96 atoms): 301 s on 16 vCPUs (Intel Xeon).", "rev-vdW-DF2 relaxation of a held top in our DFT code, with the learned potential PET-MAD choosing the steps (109 atoms): 658 s on 16 vCPUs (Intel Xeon).", "rev-vdW-DF2 single point on a slab in our DFT code, with a search for lower electronic states (109 atoms): 306 s on 32 vCPUs (AMD EPYC).", "r²SCAN+rVV10 single point on a slab in our DFT code, with a search for lower electronic states (109 atoms): 653 s on 32 vCPUs (AMD EPYC).", "optB88-vdW single point on a slab in our DFT code, with a search for lower electronic states (109 atoms): 283 s on 32 vCPUs (Intel Xeon).", "RPBE single point on a slab in our DFT code, with a search for lower electronic states (109 atoms): 242 s on 32 vCPUs (AMD EPYC).", "rev-vdW-DF2 force constants of an adsorbate by finite differences in our DFT code, 3 runs (109 atoms): 1,088 to 2,650 s each on 16 vCPUs (Intel Xeon)."]}